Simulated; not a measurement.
{"formula": "Mn5Ir", "space_group": "Cmmm", "property": "relaxed structure and formation energy", "method": {"name": "r²SCAN", "program": "dft", "known_error": "On magnetic metals in our tests, it missed measured formation enthalpies by 0.08 eV per atom and volumes by 2% on average. Its competing phases and elements may have used one too. Put on one zero, their energies agreed within 0.13 meV per atom in nine of ten, but about one magnetic run in fifty ended in another state."}, "notes": ["A learned potential took the relaxation's first steps, and DFT finished it. No distortion of lower symmetry was looked for, except any that an order of spins or orbitals brings, so the crystal may be unstable against one.", "The values with spin–orbit coupling rest on a further run, with no atom moved and the spins started along c. All the others leave it out.", "The hull is built from a list of measured and predicted phases of these elements, in the same method. Most of those were relaxed by a learned potential and then loosely by DFT, which in a few left the potential's cell as it was.", "In our tests the cohesive energies of 22 transition metals missed by 0.4 eV per atom on average, and a compound carries its elements' errors in proportion.", "The states at the Fermi level are averaged over about 0.1 eV.", "A label such as Mn1 counts that element's sites, in the structure's order.", "The formation energy is relative to antiferromagnetic δ-Mn (lower in r²SCAN than its usual form) and fcc Ir.", "Our list of phases has no other structure of this formula, so none was compared.", "A non-collinear magnetic order, of which none was calculated, may be lower.", "r²SCAN can give a metal moments that are too large, or that the real one lacks, and can choose the wrong order.", "r²SCAN's large moments on Mn made several metals' volumes over 5% too large in our tests."], "caution": "Some of these results are doubtful; see the notes after them.", "values": {"formation_energy_eV_per_atom": -0.23, "energy_above_hull_meV_per_atom": 12, "cohesive_energy_eV_per_atom": 4.11, "band_gap_eV": 0.0, "states_at_fermi_level_per_eV_per_atom": 0.4, "unenhanced_sommerfeld_coefficient_mJ_per_K2_per_mol_of_atoms": 0.94, "density_g_per_cm3": 9.2, "volume_Å3_per_atom": 14.05, "magnetic_order": "ferrimagnetic", "kind_of_order_is_decided_in_this_method": false, "net_moment_μB_per_formula_unit": 3.01, "formation_energy_with_spin_orbit_eV_per_atom": -0.228, "band_gap_with_spin_orbit_eV": 0.0, "states_at_fermi_level_with_spin_orbit_per_eV_per_atom": 0.39, "dimensions_of_bonding": 3, "is_polar": false, "nearest_neighbours_Å": {"Mn–Mn": 2.66, "Mn–Ir": 2.67}, "neighbours": {"Mn1": "8 Mn (4 at 2.66 and 4 at 2.69 Å) and 4 Ir at 2.72 Å [cuboctahedron]", "Mn2": "10 Mn (2 at 2.66, 4 at 2.72 and 4 at 2.77 Å) and 2 Ir at 2.67 Å [cuboctahedron]", "Mn3": "2 Ir at 2.68 Å and 10 Mn at 2.69 to 2.77 Å [cuboctahedron]", "Ir": "12 Mn (4 at 2.67, 4 at 2.68 and 4 at 2.72 Å) [cuboctahedron]"}, "shortest_distances_of_other_pairs_Å": {"Ir–Ir": 3.82}, "lowest_mixture_of_other_formulas": [{"formula": "Mn3Ir", "space_group": "Pm-3m", "share_of_atoms": 0.667, "formation_energy_eV_per_atom": -0.363, "structure_is_by_analogy": true}, {"formula": "Mn", "share_of_atoms": 0.333}], "energy_above_that_mixture_meV_per_atom": 12}, "structure": {"cell": {"a": 3.823, "b": 11.395, "c": 3.871}, "sites": [["Mn", "2a", 0, 0, 0], ["Mn", "4i", 0, 0.3381, 0], ["Mn", "4j", 0, 0.1643, 0.5], ["Ir", "2c", 0.5, 0, 0.5]], "relaxed_in": "r²SCAN", "before_relaxation": {"source": "a calculated one from the Alexandria database", "space_group": "Cmmm", "cell": {"a": 3.686, "b": 11.103, "c": 3.629}, "sites": [["Mn", "2a", 0, 0, 0], ["Mn", "4i", 0, 0.3317, 0], ["Mn", "4j", 0, 0.1653, 0.5], ["Ir", "2c", 0.5, 0, 0.5]]}}, "notes_on_the_results": {"notes": ["The relaxed crystal is itself among the listed phases, one from Alexandria.", "The magnetic order is undecided, since the lowest states are too close to rank with confidence."]}, "run_times": {"relaxation_and_ground_state": ["The learned potential PET-OMat, first guess at the structure, which DFT may not use (6 atoms): 8 s on 4 vCPUs (AMD EPYC).", "r²SCAN single point, 26 runs (6 atoms, spin-polarised): from 7 s (128 k-points) to 32 s (972 k-points) on 4 vCPUs (AMD EPYC), summing to 6.9 min.", "r²SCAN single point, 24 runs (12 atoms, spin-polarised): from 7 s (252 k-points, light settings) to 27 s (378 k-points, light settings) on 16 vCPUs (AMD EPYC), summing to 5.5 min.", "r²SCAN relaxation, 12 runs (spin-polarised): from 8 s (6 atoms, 400 k-points, 5 steps) to 28 s (12 atoms, 196 k-points, 14 steps) on 16 vCPUs (AMD EPYC), summing to 3.3 min.", "r²SCAN single point (6 atoms, 504 k-points, spin-polarised, light settings): 29 s on 4 vCPUs (AMD EPYC).", "r²SCAN single point with band energies (6 atoms, 972 k-points, bands at 375 k-points, spin-polarised): 13 s on 16 vCPUs (AMD EPYC).", "r²SCAN single point with density of states (6 atoms, 288 k-points, 2,304-point k-mesh for the density of states, spin-polarised): 11 s on 16 vCPUs (AMD EPYC).", "r²SCAN+SOC single point with density of states (6 atoms, 288 k-points, 2,304-point k-mesh for the density of states): 77 s on 16 vCPUs (AMD EPYC).", "Together these used 3.3 vCPU-hours."]}}